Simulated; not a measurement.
{"formula": "PdRhIrS4", "space_group": "Imma", "property": "plasma frequency and Fermi velocity", "method": {"name": "r²SCAN", "program": "The DFT code and BoltzTraP2 26.3.1", "known_error": "In our tests on 28 metals, its plasma frequencies missed the measured ones by 13% in the median and were mostly too high, most of all in the magnets Fe and FeSn, at 1.7 and 2.6 times the measured."}, "notes": ["BoltzTraP2 interpolated the bands from 2471 irreducible k-points. The sums over the Fermi surface are at 300 K, without spin–orbit coupling. The plasma frequency is Drude's, unscreened. All electrons are taken to have one mean free path λ, which isn't calculated. Correlations that make electrons heavier are left out."], "values": {"plasma_frequency_eV": 2.46, "rms_fermi_velocity_1e5_m_per_s": 2.56, "resistivity_times_mean_free_path_1e-16_ohm_m2": 22.5, "lowest_plasma_frequency_eV": 2.31, "highest_plasma_frequency_eV": 2.64, "resistivity_times_mean_free_path_along_best_axis_1e-16_ohm_m2": 20.1, "resistivity_times_mean_free_path_along_worst_axis_1e-16_ohm_m2": 25.3}, "structure": {"cell": {"a": 7.059, "b": 7.098, "c": 9.757}, "sites": [["Pd", "4e", 0, 0.25, 0.627], ["Rh", "4c", 0.25, 0.25, 0.25], ["Ir", "4a", 0, 0, 0], ["S", "8h", 0, 0.0268, 0.2415], ["S", "8i", 0.2216, 0.25, 0.0071]], "relaxed_in": "r²SCAN", "starting_structure": "a calculated one from the Alexandria database"}, "ground_state": {"method": "r²SCAN", "program": "dft", "energy_above_hull_meV_per_atom": 49, "magnetic_order": "none"}, "notes_on_the_results": {"notes": ["The plasma frequency is 2.64 eV along a, 2.42 along b and 2.31 along c, with a root mean square of 2.46. On their own k-mesh, these sums have 0.62 states per eV and atom at the Fermi level.", "The resistivity times λ is 20.1 × 10⁻¹⁶ Ω m² along a, 22.8 along b and 25.3 along c, with a harmonic mean of 22.5."]}, "run_times": {"this_property": ["r²SCAN single point with band energies, 11 runs (14 atoms, 192 k-points): from 12 s (bands at 58 k-points) to 41 s (bands at 1,000 k-points) on 16 vCPUs (AMD EPYC), summing to 4.6 min.", "BoltzTraP2, band interpolation and Boltzmann transport, 5 runs (14 atoms, 6 bands): from 3 s (58 irreducible k-points) to 40 s (2,471 irreducible k-points) on 4 vCPUs (AMD EPYC), summing to 56 s.", "Together these used 77 vCPU-minutes."]}}